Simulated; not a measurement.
{"formula": "RbAlF4", "space_group": "P4/mbm", "property": "large polarons", "method": {"name": "r²SCAN, by Fröhlich's model and Feynman's solution of it, from the band masses, the Born charges and the vibrations at Γ", "program": "dft", "known_error": "In our tests on six simple semiconductors and halides, the electrons' coupling lay within 20% of the value that follows from measurements in five (listed by Devreese, arXiv:cond-mat/0004497) and was half of it in CuCl (whose measured phonon we took from memory), and holes, edges of d or f bands and compounds of Pb, Bi or Po weren't tested."}, "notes": ["Masses are in electron masses, at the polar phonons' energy from each band edge, and α is the Fröhlich coupling. The model leaves out short-range forces, which can trap a carrier whatever its α.", "The remaining notes are on the crystal's structure and ground state.", "The gap of a halide in r²SCAN is typically 25 to 35% too narrow, by our tests."], "structure": {"cell": {"a": 5.112, "c": 6.287}, "sites": [["Rb", "2c", 0, 0.5, 0.5], ["Al", "2a", 0, 0, 0], ["F", "4e", 0, 0, 0.2804], ["F", "4g", 0.2054, 0.7054, 0]], "relaxed_in": "r²SCAN", "starting_structure": "a measured one from the Crystallography Open Database"}, "values": {"electron_frohlich_coupling": 4.5, "electron_polaron_binding_meV": 208, "electron_polaron_mass_m_e": 1.5, "hole_frohlich_coupling": null, "hole_polaron_binding_meV": null, "hole_polaron_mass_m_e": null, "mean_longitudinal_polar_phonon_meV": 43}, "ground_state": {"method": "r²SCAN", "program": "dft", "energy_above_hull_meV_per_atom": 0, "magnetic_order": "none"}, "notes_on_the_results": {"notes": ["ε∞ is 2.02 and ε₀ is 6.30, and 1/ε∞ − 1/ε₀, as a mean over directions, is 0.336. The longitudinal polar modes that screen most lie between 14 and 93 meV. One mean stands for them only roughly.", "Electrons, at Γ: the conductivity mass is 0.50, and α uses ⟨√m⟩² = 0.50. Summed over the polar modes, α is 4.50, and with a mean phonon of 43 meV the length √(ħ/2mω) is 13.3 Å. The polaron is bound by 208 meV, and its mass is 1.5.", "Holes, at Z: the conductivity mass is 4.1, and α uses ⟨√m⟩² = 3.9, over 2 bands. Summed over the polar modes, α is 12.54, and with a mean phonon of 43 meV the length √(ħ/2mω) is 4.8 Å. The polaron is bound by 841 meV, and its mass is 1600. The bands' mixing, which is left out, would make the polaron heavier. By direction and band, the masses run from about 1.8 to 6.0 or more, so one mass stands for them only roughly. The polaron's binding and mass are unsure, since so strongly coupled a carrier may well trap itself and hop, which a large polaron's model doesn't describe. None of these numbers for the holes counts as a value, since in r²SCAN another valley at M, or a flat stretch of the band, lies within 0.05 eV of their edge, and the model leaves that out."]}, "run_times": {"this_property": ["r²SCAN DFPT Γ-point phonons, permittivity and Born charges with their ground state (12 atoms, 64 k-points, further k-points of its own for the field's response): 22 s on 16 vCPUs (Intel Xeon).", "r²SCAN single point with band energies, 4 runs (12 atoms, 64 k-points): from 10 s (bands at 3 k-points) to 17 s (bands at 49 k-points) on 4 vCPUs (Intel Xeon), summing to 54 s.", "Together these used 9.5 vCPU-minutes."]}}